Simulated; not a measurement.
{"formula": "CaMg2MoN4", "space_group": "Pmn2_1", "property": "spontaneous polarisation and its reversal", "method": {"name": "r²SCAN, by the Berry phase along a path from a relaxed non-polar structure, at 0 K", "program": "The DFT code, with our own scripts for that structure, the path, the branch and the barrier", "known_error": "In our tests on 22 ferroelectric phases, the polarisation at 0 K was typically 28% from the one measured at finite temperature and usually too high, by half or more in all five with barriers under 5 meV per atom. At worst it was 6.6 times the measured one in SrBi₂Ta₂O₉ and 3.5 times in Sn₂P₂S₆, or 1.9 and 2.3 times other published values, which we took up only after seeing those misses. No measurement tests the barrier or the field."}, "notes": ["The polarisation is the change from the reference, a non-polar structure halfway to the reversed crystal, on the one branch that the Berry phase follows over 7 points of a path from there to the crystal, which are interpolated and not relaxed. It is the charge that this route carries, and one that moves other atoms, or turns whole molecules, can give another size or the opposite sign.", "The reference was relaxed with its symmetry held, and is given with its own axes, origin and order of sites.", "The shifts of the crystal's sites run from the reference to the crystal, and are measured from the mean of the N atoms.", "The reference is the top of the path. Another route could be easier.", "The ideal field comes from the path's steepest slope of the energy against the polarisation, with the whole crystal turning over at once. Real crystals switch at far lower fields, by moving the walls between domains, if they don't break down first.", "The search went on to far references, which take a large shear, or a shift of over 1.2 Å for some atom or 0.56 Å as a root mean square.", "Of five far references that were found, DFT was given only the one that a learned potential, PET-OMat, chose after relaxing each itself. No value here is the potential's.", "References were sought only in the crystal's primitive cell. An antipolar order that needs a larger cell wasn't tried, and could lie far lower, even below the crystal.", "The remaining notes are on the crystal's structure and ground state.", "The gap in r²SCAN is typically 20 to 30% too narrow, by our tests."], "values": {"spontaneous_polarisation_μC_per_cm2": 101, "switching_barrier_upper_bound_meV_per_atom": 125, "polar_well_depth_upper_bound_meV_per_atom": 125, "ideal_switching_field_upper_bound_MV_per_cm": 30.2, "its_components_along_the_axes_μC_per_cm2": {"c": -101}, "quanta_between_branches_μC_per_cm2": {"c": 38.2}, "shifts_along_the_polarisation_Å": {"Ca": 0.47, "Mg": 0.56, "Mo": 0.61, "N1": 0.27, "N2": -0.21, "N3": -0.03}, "reference_band_gap_eV": 1.04, "reference_energy_above_the_crystal_meV_per_atom": 125, "reference_structure": {"space_group": "Pmmn", "origin_choice": 2, "cell": {"a": 4.431, "b": 7.826, "c": 5.898}, "sites": [["Ca", "2a", 0.25, 0.25, 0.2024], ["Mg", "4e", 0.25, 0.0058, 0.6829], ["Mo", "2b", 0.25, 0.75, 0.1839], ["N", "2a", 0.25, 0.25, 0.8085], ["N", "2b", 0.25, 0.75, 0.8654], ["N", "4e", 0.25, 0.5381, 0.3308]]}}, "structure": {"cell": {"a": 7.186, "b": 5.843, "c": 5.317}, "sites": [["Ca", "2a", 0, 0.1676, 0], ["Mg", "4b", 0.2464, 0.3306, 0.4831], ["Mo", "2a", 0, 0.8128, 0.4731], ["N", "2a", 0, 0.1317, 0.5379], ["N", "2a", 0, 0.7837, 0.1267], ["N", "4b", 0.2117, 0.6689, 0.5936]], "relaxed_in": "r²SCAN", "starting_structure": "a calculated one from the Alexandria database"}, "ground_state": {"method": "r²SCAN", "program": "dft", "energy_above_hull_meV_per_atom": 1, "magnetic_order": "none"}, "notes_on_the_results": {"notes": ["The path has a gap at every point that was calculated.", "Another reference, in space group I4/mmm, lies 291 meV per atom above the crystal. It gives no polarisation, since it has no gap, or one under 0.15 eV, in r²SCAN (whose gaps are usually too narrow).", "A far one, in space group Pmna, lies 652 meV per atom above the crystal. It gives no polarisation, since it has no gap, or one under 0.15 eV, in r²SCAN (whose gaps are usually too narrow)."]}, "run_times": {"this_property": ["r²SCAN relaxation, 4 runs (16 atoms): from 10 s (54 k-points, 2 steps) to 38 s (48 k-points, 13 steps) on 4 vCPUs (AMD EPYC), summing to 1.7 min.", "r²SCAN relaxation, 2 runs (16 atoms): 13 s (216 k-points, 5 steps) and 13 s (200 k-points, 4 steps) on 16 vCPUs (AMD EPYC).", "r²SCAN single point, 2 runs (16 atoms): 23 s (200 k-points) and 23 s (486 k-points) on 4 vCPUs (AMD EPYC).", "r²SCAN single point (16 atoms, 432 k-points): 13 s on 16 vCPUs (AMD EPYC).", "r²SCAN single point with band energies (16 atoms, 54 k-points, bands at 87 k-points): 10 s on 16 vCPUs (AMD EPYC).", "r²SCAN single point with band energies, 2 runs (16 atoms, 54 k-points): 14 s (bands at 22 k-points) and 14 s (bands at 7 k-points) on 4 vCPUs.", "r²SCAN single point with Berry-phase polarisation, 7 runs (16 atoms, 240 k-points): 22 to 37 s each on 4 vCPUs (AMD EPYC), summing to 3.3 min.", "The learned potential PET-OMat, screening of polarisation-switching paths (16 atoms, 5 paths): 57 s on 4 vCPUs (AMD EPYC).", "Together these used 42 vCPU-minutes."]}}